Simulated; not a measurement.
{"formula": "Mg4Zn", "space_group": "I4/m", "property": "optical response and colour of a metal", "method": {"name": "r²SCAN", "program": "dft", "known_error": "In our tests on 21 metals, its reflectance near 633 nm missed the measured one by 4 percentage points in the median, but by 19 to 28 in copper, TiN and AuAl₂, and in an earlier test by 38 in VN."}, "notes": ["The spectrum is that of independent particles, without local fields or spin–orbit coupling. The free electrons' damping isn't calculated, but taken as 0.1 eV. The transitions between bands are smeared by 0.1 eV, and their lifetimes, which would smooth peaks and dips, are left out.", "A reflectance is a flat surface's at normal incidence, and the colour is that of its mirror reflection in daylight. They and ε are means over polarisations. The film is free-standing and has that mean ε, and the sunlight is AM1.5G. The sphere is far smaller than the wavelength, and a value for a range is a mean over photon energy.", "The lowest plasmon is taken as the first energy at which ε₁ rises through zero with an ε₂ under 2, or under 5 if that zero is sharp. The strongest peak of energy loss can lie far higher. Over 8 eV ε₁ often grazes zero, so the plasmon can be many eV wide, and another zero could have counted. Its energy hasn't been tested against measurement."], "structure": {"cell": {"a": 7.086, "c": 4.081}, "sites": [["Mg", "8h", 0.2088, 0.4032, 0], ["Zn", "2a", 0, 0, 0]], "relaxed_in": "r²SCAN", "starting_structure": "a calculated one from the Alexandria database"}, "values": {"unscreened_plasma_energy_of_free_electrons_eV": 7.88, "least_unscreened_plasma_energy_over_polarisations_eV": 7.39, "polarisation_of_plasmon_and_onset": "along c", "lowest_plasmon_eV": 11.21, "interband_onset_eV": null, "reflectance_percent": {"450 nm": 91, "550 nm": 92, "633 nm": 91, "650 nm": 91}, "permittivity_at_633_nm": {"ε1": -35, "ε2": 11}, "interband_ε2": {"0.5 eV": 119, "0.75 eV": 98, "1 eV": 55, "1.25 eV": 46, "1.5 eV": 26, "2 eV": 9.0, "3 eV": 2.6, "5 eV": 0.52}, "plasmonic_quality_−ε1/ε2_at_633_nm": 3.3, "colour_CIELAB": {"L*": 97, "a*": 0, "b*": 0, "C*": 0}, "sunlight_absorbed_by_an_opaque_piece_percent": 10, "daylight_through_a_10_nm_film_percent": 21, "width_of_hyperbolic_range_eV": 0.0, "absorption_of_a_small_sphere_in_water_um2_per_um3": {"400 to 700 nm": 4.0, "700 to 1350 nm": 1.1}, "mean_interband_ε2_from_800_to_2500_nm": 66}, "ground_state": {"method": "r²SCAN", "program": "dft", "energy_above_hull_meV_per_atom": 64, "magnetic_order": "none"}, "notes_on_the_results": {"notes": ["The free electrons' plasma energy is 7.88 eV (7.4 across c and 8.8 along c). The plasmon is given for light polarised along c, where the crystal conducts best. With the transitions between bands, the lowest plasmon lies at 11.21 eV, where that polarisation's ε₁ rises through zero and ε₂, with the free electrons' part, is 0.17.", "For light polarised along c, the ε₂ of the transitions between bands is already over 1 at 0.3 eV, the lowest energy that is looked at, so no onset is given. But it falls under 1 higher up. Counting only energies below 5 eV, it stays there longest from 3.76 eV, and that stretch lasts up to 20 eV, as far as is looked. A clear window, in which it stays under 1 just above the plasmon, is looked for only where the plasmon lies under 5 eV.", "At 633 nm, depending on the polarisation, it reflects 90% across c and 93% along c, a contrast of 3 points.", "The absorption of a small sphere of it in water has no strong, clear peak between 0.5 and 5 eV, but rises to 309 μm² per μm³ by 5 eV. The sphere's plasmon needs ε₁ near −3.5 and a small ε₂.", "The remaining notes are on the crystal's structure and ground state.", "Another structure of this formula, one from Alexandria in space group I4/m too, with much the same sites, lies 23 meV per atom below the crystal."]}, "run_times": {"this_property": ["r²SCAN single point with independent-particle optics (5 atoms, 648 k-points, 58 bands, k·p interpolation between the k-points): 36 s on 4 vCPUs (AMD EPYC)."]}}